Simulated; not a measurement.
{"formula": "KPtF6", "space_group": "R-3", "property": "magnetic ordering temperature, exchange couplings and magnons", "method": {"name": "r²SCAN linear response, with a classical Monte Carlo", "program": "The DFT code and UppASD 6.0.2"}, "notes": ["These values belong to the calculated collinear order, which may well not be the real one, and another order would have others.", "The spins are turned slightly, with all the electrons free to relax, and the energy is mapped on E = −Σ J e·e over pairs of unit vectors, so a positive J favours parallel spins.", "The Curie–Weiss temperature is much rougher than an ordering temperature, and can have the wrong sign where couplings compete.", "A coupling's neighbours are the number of such pairs that an atom of its first site has, on average.", "The values leave out spin–orbit coupling.", "The remaining notes are on the crystal's structure and ground state.", "The ground state's two gaps alone don't show whether spin–orbit coupling has inverted the bands.", "Without a U, r²SCAN can turn an insulating oxide or halide with moments into a metal.", "The magnetic orders were compared without spin–orbit coupling, which is strong on Pt, and can change which is lowest.", "r²SCAN can give a metal moments that are too large, or that the real one lacks, and can choose the wrong order."], "caution": "Some of these results are doubtful; see the notes after them.", "structure": {"cell": {"a": 7.391, "c": 7.287}, "sites": [["K", "3a", 0, 0, 0], ["Pt", "3b", 0, 0, 0.5], ["F", "18f", 0.0599, 0.2301, 0.6545]], "relaxed_in": "r²SCAN", "starting_structure": "a calculated one from the Materials Cloud three-dimensional crystals database, as copied in the data set Massive Atomic Diversity"}, "values": {"curie_temperature_K": 88, "mean_field_temperature_K": 124, "curie_weiss_temperature_K": 124, "model_keeps_the_order": true, "magnon_bandwidth_meV": 133, "spin_wave_stiffness_meV_Å2": 240, "exchange_stiffness_pJ_per_m": 0.84, "mean_spins_with_what_they_induce_μB": {"Pt": 1.0}, "chief_couplings": [{"pair": "Pt–Pt", "distance_Å": 4.91, "neighbours": 6, "J_meV": 5.58}, {"pair": "Pt–Pt", "distance_Å": 6.47, "neighbours": 6, "J_meV": -0.09}, {"pair": "Pt–Pt", "distance_Å": 7.39, "neighbours": 6, "J_meV": -0.11}]}, "ground_state": {"method": "r²SCAN", "program": "dft", "energy_above_hull_meV_per_atom": 0, "magnetic_order": "ferromagnetic", "kind_of_order_is_decided_in_this_method": false}, "notes_on_the_results": {"notes": ["An oxide or a halide without a gap is often a false metal, whose couplings can be far from the real crystal's.", "In this calculation it is a metal.", "All of one atom's couplings add up to: Pt +32.1 meV. The model fades them out between 12 and 24 Å, and each sum is of the faded ones, though the chief couplings are given whole.", "In the model this order is stable against every small turn, so no spiral, canting or other order lies lower.", "Moments this small change their size as they turn, which the model leaves out, so the temperatures may be wrong by a factor of two or more.", "The magnons are from linear spin-wave theory without anisotropy. Their stiffness is the geometric mean of three principal values that run from 180 to 270 meV Å². The higher magnons would be broadened by the electrons' spin flips. The model holds these small moments at a fixed size, so its magnons may be far off.", "The response is on a k-mesh of 896 points, with a smearing of 0.1 eV.", "A metal's distant couplings converge slowly. In our test on 142 metals of up to 16 atoms, by the force theorem, a k-mesh 1.5 times as fine, with the couplings faded out by 36 Å, changed the mean-field temperature by a median 1%. It changed those stiffnesses and magnon speeds that we would give as values by a median 3%, and one in ten by over 14%, and it reversed the order's stability against small turns in 9 of the metals.", "The remaining notes are on the crystal's structure and ground state.", "The magnetic order is undecided, since the lowest states are too close to rank with confidence.", "The Pt ions lie on a symmetry axis and, by a rough count from the net moment, may have their d level partly filled. Uniform strains that split it led to no clearly lower state, but no run started from a Jahn–Teller distortion that alternates from ion to ion. So r²SCAN could have missed a gap that needs such a distortion, or an order of the orbitals or charges."]}, "run_times": {"this_property": ["r²SCAN single point (8 atoms, 162 k-points, spin-polarised, light settings): 8 s on 4 vCPUs (AMD EPYC).", "r²SCAN single point with exchange couplings (8 atoms, 896 k-points, spin-polarised): 3.5 min on 8 vCPUs (Intel Xeon).", "UppASD, classical Heisenberg Monte Carlo temperature scan with the model's ground state and spin waves (1 spin and 246 couplings per cell, supercells of some thousands of spins): 2.1 min on 2 vCPUs (AMD EPYC).", "Together these used 33 vCPU-minutes."]}}